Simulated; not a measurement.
{"formula": "PdNb3S6", "space_group": "R-3", "property": "plasma frequency and Fermi velocity", "method": {"name": "r²SCAN", "program": "The DFT code and BoltzTraP2 26.3.1", "known_error": "In our tests on 28 metals, its plasma frequencies missed the measured ones by 13% in the median and were mostly too high, most of all in the magnets Fe and FeSn, at 1.7 and 2.6 times the measured."}, "notes": ["BoltzTraP2 interpolated the bands from 1784 irreducible k-points. The sums over the Fermi surface are at 300 K, without spin–orbit coupling. The plasma frequency is Drude's, unscreened. All electrons are taken to have one mean free path λ, which isn't calculated. Correlations that make electrons heavier are left out.", "These are the figures of the magnetic order that is given, and can change much with that order."], "caution": "The crystal's structure or ground state is in some doubt; see the notes after the results.", "structure": {"cell": {"a": 5.919, "c": 18.315}, "sites": [["Pd", "3a", 0, 0, 0], ["Nb", "3b", 0, 0, 0.5], ["Nb", "6c", 0, 0, 0.1689], ["S", "18f", 0.0012, 0.3389, 0.0836]], "relaxed_in": "r²SCAN", "starting_structure": "a calculated one from the Alexandria database"}, "values": {"plasma_frequency_eV": 3.31, "rms_fermi_velocity_1e5_m_per_s": 3.26, "resistivity_times_mean_free_path_1e-16_ohm_m2": 15.2, "lowest_plasma_frequency_eV": 2.24, "highest_plasma_frequency_eV": 3.73, "resistivity_times_mean_free_path_along_best_axis_1e-16_ohm_m2": 12.2, "resistivity_times_mean_free_path_along_worst_axis_1e-16_ohm_m2": 31.1, "spin_polarisation_of_current_percent": 0}, "ground_state": {"method": "r²SCAN", "program": "dft", "energy_above_hull_meV_per_atom": 90, "magnetic_order": "ferromagnetic", "kind_of_order_is_decided_in_this_method": false}, "notes_on_the_results": {"notes": ["The plasma frequency is 3.73 eV in the ab plane and 2.24 along c, with a root mean square of 3.31.", "The resistivity times λ is 12.2 × 10⁻¹⁶ Ω m² in the ab plane and 31.1 along c, with a harmonic mean of 15.2.", "The mean plasma frequency is 2.34 eV for the majority spin and 2.34 eV for the minority spin, which add in squares. In these sums the two spins have 0.37 and 0.36 states per eV and atom, with root-mean-square velocities of 3.25 and 3.26 × 10⁵ m/s. With one relaxation time, the current's spin polarisation is 0%.", "The remaining notes are on the crystal's structure and ground state.", "Another structure of this formula, one from OQMD in space group P6_322, lies 85 meV per atom below the crystal.", "The magnetic order is undecided, since the lowest states are too close to rank with confidence. DFT often gives a metal weak moments that the real one lacks, so this one's may not be real."]}, "run_times": {"this_property": ["r²SCAN single point with band energies, 9 runs (10 atoms, 648 k-points, spin-polarised): from 25 s (bands at 78 k-points) to 99 s (bands at 594 k-points) on 16 vCPUs, summing to 9.4 min.", "BoltzTraP2, band interpolation and Boltzmann transport, 4 runs (10 atoms): from 5 s (12 bands, 523 irreducible k-points) to 17 s (12 bands, 1,784 irreducible k-points) on 4 vCPUs (Intel Xeon), summing to 35 s.", "Together these used 2.5 vCPU-hours."]}}